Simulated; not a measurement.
{"formula": "BaCaAgBi", "space_group": "F-43m", "property": "phonon spectrum", "method": {"name": "harmonic phonons by finite displacements in r²SCAN+rVV10", "program": "Our DFT code for the forces and phonopy 4.13 for the interpolation, with our own scripts for the force constants and sums", "known_error": "In our tests of r²SCAN on insulators without moments, the highest optical frequency at Γ, without any longitudinal shift, was typically 1.3% from the measured one (91 crystals) and the entropy at 298 K 1.2% (62), with nine in ten within about 6 and 4%, but one soft polar mode was 30% too low."}, "notes": ["The force constants are from frozen waves at 6 distinct wavevectors, on a superlattice that is at least 16 Å across.", "The LO–TO splitting is from Born charges and ε∞ found by perturbation theory in our DFT code with r²SCAN.", "The optical frequencies at Γ are without the shift of the longitudinal modes.", "The sums over the modes are given whether or not the crystal survives to each temperature, and leave out anharmonicity and thermal expansion.", "An instability between the calculated wavevectors could be missed, as could a weak one to a uniform strain.", "The Debye temperature is that of a Debye spectrum with the same mean frequency, and can lie far from the usual one, which rests on the sound waves.", "The dispersion's lines are in the reciprocal axes of the conventional cell, and run from Γ up to the wave that doubles the primitive cell. A point with * is interpolated, which is least sure for the lowest branches, and can make a real mode imaginary. At ζ = 0 the longitudinal modes have their shift for that direction.", "The vibrations are calculated without spin–orbit coupling, which can shift them with such heavy atoms.", "The remaining notes are on the crystal's structure and ground state.", "The ground state's two gaps alone don't show whether spin–orbit coupling has inverted the bands."], "caution": "The crystal's structure or ground state is in some doubt; see the notes after the results.", "structure": {"cell": {"a": 8.002}, "sites": [["Ba", "4a", 0, 0, 0], ["Ca", "4b", 0.5, 0.5, 0.5], ["Ag", "4c", 0.25, 0.25, 0.25], ["Bi", "4d", 0.75, 0.75, 0.75]], "relaxed_in": "r²SCAN+rVV10", "starting_structure": "a calculated one from the Alexandria database"}, "values": {"has_imaginary_modes": false, "highest_frequency_cm-1": 156, "optical_frequencies_at_gamma_cm-1": [56, 56, 56, 99, 99, 99, 129, 129, 129], "highest_longitudinal_frequency_at_gamma_cm-1": 137, "frequencies_at_zone_boundary_cm-1": {"X": [34, 34, 53, 54, 54, 68, 73, 82, 82, 133, 133, 156], "L": [36, 36, 48, 56, 56, 70, 96, 99, 99, 123, 126, 126]}, "dispersion_cm-1": {"(ζ, 0, 0)": {"ζ = 0": [0, 0, 0, 56, 56, 56, 99, 99, 110, 129, 129, 137], "ζ = 1/4*": [15, 15, 31, 55, 55, 56, 95, 95, 108, 130, 130, 139], "ζ = 1/2": [27, 27, 47, 53, 53, 62, 89, 89, 96, 132, 132, 146], "ζ = 3/4*": [33, 33, 51, 53, 53, 70, 79, 84, 84, 133, 133, 153], "ζ = 1": [34, 34, 53, 54, 54, 68, 73, 82, 82, 133, 133, 156]}, "(ζ, ζ, 0)": {"ζ = 0": [0, 0, 0, 56, 56, 56, 99, 99, 110, 129, 129, 137], "ζ = 1/4*": [21, 23, 39, 54, 55, 56, 92, 102, 105, 127, 130, 138], "ζ = 1/2": [34, 36, 45, 51, 56, 69, 83, 100, 103, 124, 128, 132], "ζ = 3/4*": [35, 41, 49, 52, 55, 65, 75, 89, 96, 126, 129, 146], "ζ = 1": [34, 34, 53, 54, 54, 68, 73, 82, 82, 133, 133, 156]}, "(ζ, ζ, ζ)": {"ζ = 0": [0, 0, 0, 56, 56, 56, 99, 99, 110, 129, 129, 137], "ζ = 1/8*": [15, 15, 26, 55, 55, 55, 99, 99, 107, 129, 129, 138], "ζ = 1/4*": [27, 27, 43, 55, 55, 57, 99, 99, 101, 128, 128, 134], "ζ = 3/8*": [34, 34, 47, 55, 55, 66, 98, 99, 99, 126, 126, 126], "ζ = 1/2": [36, 36, 48, 56, 56, 70, 96, 99, 99, 123, 126, 126]}}, "density_of_states": {"bin_width_cm-1": 10, "percent_of_modes": [0, 1, 2, 13, 8, 19, 7, 3, 8, 9, 6, 0, 13, 8, 3, 1]}, "mean_frequency_cm-1": 80, "mean_frequency_by_element_cm-1": {"Ba": 85, "Ca": 120, "Ag": 49, "Bi": 66}, "debye_temperature_of_the_mean_frequency_K": 153, "widest_gap_cm-1": 11, "branch_groups": [{"branches": 9, "range_cm-1": [0, 110], "kinetic_energy_percent": {"Ag": 33, "Bi": 31, "Ba": 28}}, {"branches": 3, "range_cm-1": [121, 156], "kinetic_energy_percent": {"Ca": 77, "Ba": 15}}], "zero_point_energy_meV_per_atom": 14.9, "vibrational_free_energy_meV_per_atom": {"50 K": 12, "100 K": 2, "200 K": -34, "298 K": -82, "600 K": -274, "1000 K": -589}, "vibrational_entropy_J_per_K_mol_atoms": {"50 K": 12.4, "100 K": 25.9, "200 K": 42.1, "298 K": 51.8, "600 K": 69.1, "1000 K": 81.8}, "isochoric_heat_capacity_J_per_K_mol_atoms": {"50 K": 16.3, "100 K": 22.0, "200 K": 24.1, "298 K": 24.6, "600 K": 24.9, "1000 K": 24.9}, "isochoric_specific_heat_at_298_K_J_per_g_K": 0.199, "mean_on_site_force_constant_N_per_m": {"Ba": 66, "Ca": 35, "Ag": 16, "Bi": 63}, "rms_displacement_along_one_axis_at_298_K_Å": {"Ba": 0.124, "Ca": 0.136, "Ag": 0.186, "Bi": 0.121}, "rms_displacement_along_one_axis_at_0_K_Å": {"Ba": 0.042, "Ca": 0.062, "Ag": 0.059, "Bi": 0.038}}, "ground_state": {"method": "r²SCAN+rVV10", "program": "our DFT code", "energy_above_hull_meV_per_atom": 130, "magnetic_order": "none"}, "repeats": [{"of": "harmonic phonons", "report": ["VASP repeated the harmonic phonons with r²SCAN+rVV10, on our DFT code's structure, at all its wavevectors. The Born charges and ε∞ are our DFT code's.", "Stability of the harmonic phonons in r²SCAN+rVV10: no mode is imaginary at the wavevectors that were calculated, and the interpolation finds none between them, though it can miss a weak instability to a uniform strain.", "At Γ the optical modes are at 56 (×3), 99 (×3) and 129 (×3) cm⁻¹. That is without the field of a longitudinal wave, with which the highest is 137 cm⁻¹. The whole spectrum's top is 156 cm⁻¹.", "On the zone's boundary, where a wave doubles the cell, the lowest mode at each point is 34 cm⁻¹ at X and 36 cm⁻¹ at L. The softest has 39% of its kinetic energy on Bi, 33% on Ag and 28% on Ba, and moves the atoms mostly across the wavevector. Ag moves furthest.", "Branches, with each element's share of their kinetic energy: 9 from 0 to 110 cm⁻¹ (33% Ag, 31% Bi, 28% Ba); 3 from 121 to 156 cm⁻¹ (77% Ca, 15% Ba). The gap between them is 11 cm⁻¹ wide, and the frequency of its upper edge is 1.10 times that of its lower edge.", "The mean frequency is 80 cm⁻¹. By element it is 85 for Ba, 120 for Ca, 49 for Ag and 66 for Bi. At 298 K the root-mean-square displacement along one axis is 0.125 Å for Ba, 0.136 Å for Ca, 0.186 Å for Ag and 0.121 Å for Bi.", "The zero-point energy is 14.9 meV per atom, and the vibrational free energy, with it, is −82 meV per atom at 298 K, −274 at 600 K and −589 at 1000 K. At 298 K the entropy is 51.8 and the heat capacity at constant volume 24.6 J/(K·mol of atoms), which is 99% of 3R. These leave out anharmonicity and thermal expansion.", "For this check both codes moved the atoms by about 0.025 Å, and not the first run's 0.003, so our test by energy that the electrons kept their state is looser. VASP's energy at rest isn't tested, since the codes' energies can't be compared.", "VASP repeated the forces on our DFT code's structure."], "run_times": {"this_calculation": ["Our DFT code, r²SCAN+rVV10 single point, 18 runs: from 8 s (4 atoms, 8×8×8 k-mesh) to 1.9 min (16 atoms, 128 k-points) on 16 vCPUs, summing to 13 min.", "phonopy, phonon spectrum and thermal properties from given force constants (4 atoms): 2 s on 4 vCPUs (AMD EPYC)."]}}], "notes_on_the_results": {"notes": ["The zone's boundary is listed only where a wave doubles the cell. The softest mode there has 39% of its kinetic energy on Bi, 33% on Ag and 28% on Ba, and moves the atoms mostly across the wavevector. Ag moves furthest.", "The remaining notes are on the crystal's structure and ground state.", "In r²SCAN+rVV10, a gap as narrow as this crystal's is often half the real one, or less."]}, "run_times": {"this_property": ["Our DFT code, r²SCAN+rVV10 single point (4 atoms, 8×8×8 k-mesh): 10 s on 4 vCPUs (Intel Xeon).", "Our DFT code, r²SCAN+rVV10 single point, 18 runs: from 13 s (4 atoms, 8×8×8 k-mesh) to 2.2 min (16 atoms, 128 k-points) on 16 vCPUs, summing to 14 min.", "Our DFT code, r²SCAN DFPT permittivity and Born charges with their ground state (4 atoms, 7×7×7 k-mesh, 14×14×14 k-mesh for the density and further k-points of its own for the field's response): 2.3 min on 4 vCPUs (Intel Xeon).", "phonopy, phonon spectrum and thermal properties from given force constants (4 atoms): 1 s on 4 vCPUs (AMD EPYC).", "phonopy, phonon density of states from given force constants (4 atoms): 1 s on 4 vCPUs (AMD EPYC).", "phonopy, phonon dispersion from given force constants (4 atoms): 1 s on 4 vCPUs (AMD EPYC).", "Together these used 3.9 vCPU-hours."]}}